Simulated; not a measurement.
{"formula": "ScCoSi", "space_group": "Pnma", "property": "phonon-limited electrical resistivity", "method": {"name": "An attempt at harmonic phonons and their coupling to each spin's electrons by linear response in PBEsol, without spin–orbit coupling", "program": "dft", "known_error": "It leaves out magnons and disorder of the spins, and in our tests it gave 0.24 to 0.79 times the measured resistivities of seven magnets that are ordered at 300 K, and Fe's current a polarisation of 21%, against 77% measured in a film (arXiv:2412.20531)."}, "notes": ["It's in PBEsol since we don't run r²SCAN's linear response on magnets."], "caution": "The crystal's structure or ground state is in some doubt; see the notes after the results.", "values": {"resistivity_300K_microohm_cm": null}, "structure": {"cell": {"a": 6.445, "b": 3.979, "c": 6.789}, "sites": [["Sc", "4c", 0.0106, 0.25, 0.1958], ["Co", "4c", 0.3491, 0.25, 0.9408], ["Si", "4c", 0.2048, 0.25, 0.6105]], "relaxed_in": "r²SCAN", "starting_structure": "a calculated one from the Materials Project"}, "ground_state": {"method": "r²SCAN", "program": "dft", "energy_above_hull_meV_per_atom": 0, "magnetic_order": "antiferromagnetic"}, "notes_on_the_results": {"notes": ["No value is given. PBEsol loses its moments, so the response would be of another state than the ground state's. Either state may be the real one.", "The remaining notes are on the crystal's structure and ground state.", "DFT often gives a metal weak moments that the real one lacks, so this one's may not be real."]}, "run_times": {"this_property": ["PBEsol single point (24 atoms, 36 k-points, spin-polarised): 19 s on 4 vCPUs (AMD EPYC).", "PBEsol relaxation (24 atoms, 120 k-points, 7 steps): 25 s on 16 vCPUs (AMD EPYC).", "PBEsol single point, 2 runs (24 atoms, 256 k-points): 9 s and 35 s (spin-polarised) on 16 vCPUs (AMD EPYC).", "Together these used 20 vCPU-minutes."]}}